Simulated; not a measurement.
{"series": "Ti(N(CH3)2)2Cl2* + SiCl3* → Ti(N(CH3)2)2Cl* + SiCl4*, on the clean faces of conductors", "what_changes": "the face", "about": "These values are gathered from the members' own records, and the series may have further members that aren't given here. A pair of members is compared in the methods that have both. The methods disagree on it if two put it in opposite orders, each by more than any stated margin, and it's otherwise too close to tell if one is within that margin. Signs are counted likewise. A percentage is null where the mean size is within the margin. Agreement between methods doesn't show that they're right.", "quantities": [{"quantity": "the reaction's energy, in eV", "methods_and_checks": ["Plane-wave PAW DFT. rev-vdW-DF2 made the structures and vibrations, from starts that learned potentials proposed, and r²SCAN+rVV10, optB88-vdW and RPBE are single points on those structures. optB88-vdW is close kin to rev-vdW-DF2, so their agreement shows little, and RPBE has no dispersion, so it binds large fragments too weakly. A star marks what is adsorbed. Each fragment is alone in its cell on a clean face, where a film that grows is crowded and rough. Energies are electronic, with no zero-point energy unless they say so. Against 9 binding energies of H, O and small molecules on Ru, Rh and Ir, derived from measurements, the mean absolute error was 0.33 eV (29% of the mean size) in rev-vdW-DF2, 0.49 (43%) in r²SCAN+rVV10, 0.33 (29%) in optB88-vdW and 0.29 (25%) in RPBE. In rev-vdW-DF2, all of them were too strong. RPBE's error is mostly that of NH₃ and two alkanes, which it binds too weakly or not at all. In rev-vdW-DF2, 7 differences between them of over 0.2 eV (0.61 on average) were 25% off, and 100% had the right sign. So rev-vdW-DF2 missed our pass mark (0.2 eV and 25%, with differences under 50% off and 85% right in sign). Trends between faces are barely tested. No measured case had a halogen, a precursor or a large ligand, or was on Mo or a compound. In all 26 whole reactions that were checked against tabulated enthalpies (of metal halides, carbonyls and RuO₄), all four methods put the way from the gaseous precursor to the film too far uphill, by a mean 1.6 to 1.9 eV a molecule (47% to 57% of the mean size). Their spread doesn't show this error, and how it's shared among the steps is unknown."], "members": [{"member": "C49-TiSi₂(021)", "note": "SiCl4* is taken as it lands from the gas, with no full bond from its Si to the slab. A form with one may be much lower, and may be the one in which it lands on another face.", "rev-vdW-DF2": 0.81, "r²SCAN+rVV10": 0.83, "optB88-vdW": 0.79, "RPBE": 0.28}, {"member": "C54-TiSi₂(111)", "note": "SiCl4* is taken as it lands from the gas, with no full bond from its Si to the slab. A form with one may be much lower, and may be the one in which it lands on another face.", "rev-vdW-DF2": 1.21, "r²SCAN+rVV10": 1.15, "optB88-vdW": 1.21, "RPBE": 0.53}, {"member": "C54-TiSi₂(131)", "note": "SiCl4* is taken as it lands from the gas, with no full bond from its Si to the slab. A form with one may be much lower, and may be the one in which it lands on another face.", "rev-vdW-DF2": 1.63, "r²SCAN+rVV10": 1.5, "optB88-vdW": 1.52, "RPBE": 0.92}, {"member": "Ti₅Si₃(0001)", "note": "Ti(N(CH3)2)2Cl2* has no spin in r²SCAN+rVV10, which would make the slab a stronger magnet. Its energy includes rev-vdW-DF2's change with spin less the clean slab's, of 0.00 eV. SiCl3* has no spin in r²SCAN+rVV10, which would make the slab a stronger magnet. Its energy includes rev-vdW-DF2's change with spin less the clean slab's, of -0.01 eV. SiCl3* had the program's warning on its electronic state: unconfirmed state. Ti(N(CH3)2)2Cl* has no spin in r²SCAN+rVV10, which would make the slab a stronger magnet. Its energy includes rev-vdW-DF2's change with spin less the clean slab's, of -0.04 eV. Ti(N(CH3)2)2Cl* had the program's warning on its electronic state: unconfirmed state. SiCl4* has no spin in r²SCAN+rVV10, which would make the slab a stronger magnet. Its energy includes rev-vdW-DF2's change with spin less the clean slab's, of -0.02 eV. SiCl4* had the program's warning on its electronic state: unconfirmed state.", "rev-vdW-DF2": 1.07, "r²SCAN+rVV10": 1.27, "optB88-vdW": 1.11, "RPBE": 0.94}], "agreement": {"margin": 0.05, "all methods but RPBE": {"on_each_member's_sign": {"agree": 4, "disagree": 0}, "on_each_pair's_order": {"agree": 5, "disagree": 1}}, "all methods": {"on_each_member's_sign": {"agree": 4, "disagree": 0}, "on_each_pair's_order": {"agree": 4, "disagree": 1, "too_close_to_tell": 1}}, "r²SCAN+rVV10 against rev-vdW-DF2": {"on_each_member's_sign": {"agree": 4, "disagree": 0}, "on_each_pair's_order": {"agree": 5, "disagree": 1}, "mean_difference": 0.0075, "mean_absolute_difference_as_percent_of_the_mean_size": 8.7, "mean_absolute_difference_in_changes_between_members_as_percent_of_their_mean_size": 41.2}, "optB88-vdW against rev-vdW-DF2": {"on_each_member's_sign": {"agree": 4, "disagree": 0}, "on_each_pair's_order": {"agree": 6, "disagree": 0}, "mean_difference": -0.0225, "mean_absolute_difference_as_percent_of_the_mean_size": 3.6, "mean_absolute_difference_in_changes_between_members_as_percent_of_their_mean_size": 18.1}, "RPBE against rev-vdW-DF2": {"on_each_member's_sign": {"agree": 4, "disagree": 0}, "on_each_pair's_order": {"agree": 4, "disagree": 1, "too_close_to_tell": 1}, "mean_difference": -0.512, "mean_absolute_difference_as_percent_of_the_mean_size": 43.4, "mean_absolute_difference_in_changes_between_members_as_percent_of_their_mean_size": 72.7}}}, {"quantity": "the barrier, as the rise from the reactants to the highest of them, the top and the products, in eV", "methods_and_checks": ["Plane-wave PAW DFT. rev-vdW-DF2 made the structures and vibrations, from starts that learned potentials proposed, and r²SCAN+rVV10, optB88-vdW and RPBE are single points on those structures. optB88-vdW is close kin to rev-vdW-DF2, so their agreement shows little, and RPBE has no dispersion, so it binds large fragments too weakly. A star marks what is adsorbed. Each fragment is alone in its cell on a clean face, where a film that grows is crowded and rough. Energies are electronic, with no zero-point energy unless they say so. Against 15 barriers of small molecules on Ru, Rh, Ir and NiAl, derived from measurements (three are those of functionals that match molecular beams, one of them RPBE), the mean absolute error was 0.41 eV (46% of the mean size) in rev-vdW-DF2, 0.50 (55%) in r²SCAN+rVV10, 0.35 (39%) in optB88-vdW and 0.16 (18%) in RPBE. On average rev-vdW-DF2 put the 7 from the gas 0.56 eV (77%) too low, the 5 splittings on the surface 0.29 eV (31%) too low and the 3 recombinations 0.28 eV (22%) too high. In rev-vdW-DF2, 29 differences between them of over 0.2 eV (0.87 on average) were 58% off, and 86% had the right sign. So rev-vdW-DF2 missed our pass mark (0.2 eV and 25%, with differences under 50% off and 85% right in sign). RPBE met it. Trends between faces are barely tested. No measured case had a halogen, a precursor or a large ligand, or was on Mo or a silicide. In all 26 whole reactions that were checked against tabulated enthalpies (of metal halides, carbonyls and RuO₄), all four methods put the way from the gaseous precursor to the film too far uphill, by a mean 1.6 to 1.9 eV a molecule (47% to 57% of the mean size). Their spread doesn't show this error, and how it's shared among the steps is unknown."], "members": [{"member": "C49-TiSi₂(021)", "note": "Further bonds part past its top. SiCl4* is taken as it lands from the gas, with no full bond from its Si to the slab. A form with one may be much lower, and may be the one in which it lands on another face.", "rev-vdW-DF2": 1.23, "r²SCAN+rVV10": 1.48, "optB88-vdW": 1.18, "RPBE": 1.21}, {"member": "C54-TiSi₂(111)", "note": "Further bonds part past its top. SiCl4* is taken as it lands from the gas, with no full bond from its Si to the slab. A form with one may be much lower, and may be the one in which it lands on another face.", "rev-vdW-DF2": 1.58, "r²SCAN+rVV10": 1.71, "optB88-vdW": 1.6, "RPBE": 1.72}, {"member": "C54-TiSi₂(131)", "note": "On the lowest proposed path DFT couldn't converge this step's saddle, so the barrier is only an estimate, which may be too high or too low. Further bonds part past its top. SiCl4* is taken as it lands from the gas, with no full bond from its Si to the slab. A form with one may be much lower, and may be the one in which it lands on another face. ", "rev-vdW-DF2": 1.63, "r²SCAN+rVV10": 1.5, "optB88-vdW": 1.52, "RPBE": 1.23}, {"member": "Ti₅Si₃(0001)", "note": "Further bonds part past its top. Ti(N(CH3)2)2Cl2* has no spin in r²SCAN+rVV10, which would make the slab a stronger magnet. Its energy includes rev-vdW-DF2's change with spin less the clean slab's, of 0.00 eV. SiCl3* has no spin in r²SCAN+rVV10, which would make the slab a stronger magnet. Its energy includes rev-vdW-DF2's change with spin less the clean slab's, of -0.01 eV. SiCl3* had the program's warning on its electronic state: unconfirmed state. Ti(N(CH3)2)2Cl* has no spin in r²SCAN+rVV10, which would make the slab a stronger magnet. Its energy includes rev-vdW-DF2's change with spin less the clean slab's, of -0.04 eV. Ti(N(CH3)2)2Cl* had the program's warning on its electronic state: unconfirmed state. SiCl4* has no spin in r²SCAN+rVV10, which would make the slab a stronger magnet. Its energy includes rev-vdW-DF2's change with spin less the clean slab's, of -0.02 eV. SiCl4* had the program's warning on its electronic state: unconfirmed state. The top has no spin in r²SCAN+rVV10, which would make the slab a stronger magnet. Its energy includes rev-vdW-DF2's change with spin less the clean slab's, of -0.04 eV. The top had the program's warning on its electronic state: unconfirmed state. ", "rev-vdW-DF2": 1.74, "r²SCAN+rVV10": 1.97, "optB88-vdW": 1.79, "RPBE": 2.07}], "agreement": {"margin": 0.05, "all methods but RPBE": {"on_each_member's_sign": {"agree": 4, "disagree": 0}, "on_each_pair's_order": {"agree": 4, "disagree": 0, "too_close_to_tell": 2}}, "all methods": {"on_each_member's_sign": {"agree": 4, "disagree": 0}, "on_each_pair's_order": {"agree": 4, "disagree": 0, "too_close_to_tell": 2}}, "r²SCAN+rVV10 against rev-vdW-DF2": {"on_each_member's_sign": {"agree": 4, "disagree": 0}, "on_each_pair's_order": {"agree": 4, "disagree": 0, "too_close_to_tell": 2}, "mean_difference": 0.12, "mean_absolute_difference_as_percent_of_the_mean_size": 12.0, "mean_absolute_difference_in_changes_between_members_as_percent_of_their_mean_size": 78.5}, "optB88-vdW against rev-vdW-DF2": {"on_each_member's_sign": {"agree": 4, "disagree": 0}, "on_each_pair's_order": {"agree": 5, "disagree": 0, "too_close_to_tell": 1}, "mean_difference": -0.0225, "mean_absolute_difference_as_percent_of_the_mean_size": 3.7, "mean_absolute_difference_in_changes_between_members_as_percent_of_their_mean_size": 34.8}, "RPBE against rev-vdW-DF2": {"on_each_member's_sign": {"agree": 4, "disagree": 0}, "on_each_pair's_order": {"agree": 4, "disagree": 0, "too_close_to_tell": 2}, "mean_difference": 0.0125, "mean_absolute_difference_as_percent_of_the_mean_size": 14.4, "mean_absolute_difference_in_changes_between_members_as_percent_of_their_mean_size": 148.7}}}]}